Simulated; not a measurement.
{"formula": "Mg3(BO3)2", "space_group": "Pnnm", "property": "point defect", "of": {"defect": "Ni on Mg's site", "site": ["Mg", "2a", 0, 0, 0]}, "method": {"name": "r²SCAN supercell at one k-point, searched from several starting structures in PBEsol, corrected for its size, and set against HSE06's band edges", "program": "VASP 6.6.1, with our DFT code for the band edges and the permittivity, and pydefect 0.10.1 for the correction", "known_error": "Twenty-nine levels of Ti to Cu, nearly all in tetrahedral semiconductors, were 0.2 eV from measured ones on average, but both in gaps of over 3.5 eV were 0.8 too high; formation energies were 0.5 eV off for Schottky and Frenkel pairs, nearly all in halides, and a like calculation of neutral oxygen vacancies was 0.8 eV off."}, "notes": ["An electron that might trap itself beside it wasn't sought. Only the nearest neighbours are listed, so longer bonds may be left out.", "The remaining notes are on the crystal's structure and ground state.", "The gap in r²SCAN is typically 20 to 30% too narrow, by our tests."], "caution": "Some of these results are doubtful; see the notes after them.", "structure": {"cell": {"a": 4.499, "b": 5.39, "c": 8.411}, "sites": [["Mg", "2a", 0, 0, 0], ["Mg", "4f", 0, 0.5, 0.1867], ["B", "4g", 0.4539, 0.2555, 0], ["O", "4g", 0.2508, 0.6793, 0], ["O", "8h", 0.2019, 0.7044, 0.3609]], "relaxed_in": "r²SCAN", "starting_structure": "a measured one from the Crystallography Open Database"}, "values": {"stable_charges": null, "transition_levels": null, "formation_energy_with_fermi_level_at_valence_band_top_eV": null, "formation_energy_with_fermi_level_in_mid_gap_eV": null}, "ground_state": {"method": "r²SCAN", "program": "our DFT code", "energy_above_hull_meV_per_atom": 0, "magnetic_order": "none"}, "notes_on_the_results": {"notes": ["Charges from +2 to −4 were calculated, in a supercell of 88 atoms whose images lie 10.0 Å apart. There, at one mean-value k-point, away from Γ, VASP relaxed 37 defect structures with PBEsol, and then, with r²SCAN, the best at each charge that the defect held. A relaxation stops, often at its first step in the second functional, once it is predicted to gain under 4 meV more in the first or 8 meV in the second, and that gain is counted. One that runs out of steps may have up to 50 meV left. The size correction (after Kumagai and Oba) uses a static permittivity of 7.0 to 7.4 by axis. Of two sites it is on the one that is lowest at a charge of 0, by 0.44 eV in PBEsol. Its other charges were started only there, and on another site its levels may differ.", "The band edges are HSE06's, by our DFT code, 7.3 eV apart. Aligned by the mean electrostatic potential, HSE06's valence-band top lies 0.90 eV below r²SCAN's, and its conduction-band bottom 0.19 eV above r²SCAN's, whose gap is 6.18 eV with the supercell's settings. Unless it is said below, a deep level stays put while those edges move, so its depth changes by that edge's shift.", "The defect's levels aren't settled, since at a charge of −2 a run didn't finish or didn't settle.", "The study goes on without counting those runs of the defect, so none of the numbers below is settled. As the Fermi level rises through the gap, the defect's charge goes from +2 to +1, then 0, then −1, then −2, then −3. (+2/+1) lies 0.59 eV above the valence-band top and 6.67 eV below the conduction-band bottom. (+1/0) lies 1.58 eV above the valence-band top and 5.69 eV below the conduction-band bottom. (0/−1) lies 5.52 eV above the valence-band top and 1.74 eV below the conduction-band bottom. (−1/−2) lies 6.50 eV above the valence-band top and 0.76 eV below the conduction-band bottom. (−2/−3) lies 7.19 eV above the valence-band top and 0.08 eV below the conduction-band bottom.", "At a charge of 0, with two unpaired electrons and 83% of the atoms' spin on one Ni, it has 6 O at 2.10 Å and 2 B at 2.47 Å, where Mg had 6 O at 2.06 to 2.09 Å and 2 B at 2.46 Å. At a charge of −1, with one unpaired electron and 88% of the atoms' spin on one Ni, it has 4 O at 2.12 Å and 2 B at 2.46 Å, where Mg had 6 O at 2.06 to 2.09 Å and 2 B at 2.46 Å (of which 2 O are now 2.62 Å away). At a charge of +1, with one unpaired electron and 76% of the atoms' spin on one Ni, it has 6 O at 1.95 to 2.09 Å and 2 B at 2.41 Å, where Mg had 6 O at 2.06 to 2.09 Å and 2 B at 2.46 Å. At a charge of +2, it has 6 O at 1.92 Å and 2 B at 2.40 Å, where Mg had 6 O at 2.06 to 2.09 Å and 2 B at 2.46 Å. At a charge of −2, it has 3 O at 1.92 to 2.24 Å and 2 B at 1.95 to 2.26 Å, where Mg had 6 O at 2.06 to 2.09 Å and 2 B at 2.46 Å (of which 1 B is now 2.92 Å away and 3 O are now 2.60 to 3.31 Å away), and lies 0.9 Å off the site.", "Formation energy, not settled: 0.08 eV with the Fermi level in mid-gap (−2.09 eV at the valence-band top and −2.50 eV at the conduction-band bottom), under the conditions of growth that favour the defect most, with chemical potentials, counted from the elements at 0 K, of 0.00 eV for Ni and −3.74 eV for Mg, in equilibrium with solid Mg₂B₂O₅ from the Materials Project and solid MgNi₃O₄ from our own calculations. Where the energy is below zero, the defect would form until it had moved the Fermi level.", "At a charge of −1 the defect can capture a hole from the valence-band top, which frees 5.52 eV. Its luminescence isn't settled, since its levels aren't, so these numbers are only for information. The atoms then move, by 3.5 amu^½ Å in mass-weighted distance, and give 2.33 eV to phonons, so the emission peaks at 3.19 eV. Of that relaxation, 0.48 eV is the correction for the cell's size, mostly for the ions' polarisation beyond it. The motion and its forces are only those within the cell. By the forces that set off that motion, the phonons' mean energy is 52 meV, and so the Huang–Rhys factor is 45. That makes the band 0.82 eV wide at half its height in the cold, and 0.94 eV at 300 K. The two states' parabolas cross 1.1 eV up, which is the classical barrier to capture without light. Any error in HSE06's gap passes into these energies.", "At a charge of −2 at least one starting structure didn't settle, or rearranged the whole cell, and is left out. Where Ni has a partly filled d or f shell, its levels are less sure, since r²SCAN misplaces such a shell. That near the conduction-band bottom, and at so high a charge, (−2/−3) may not lie in the gap at all, given the error of the correction for the cell's size."]}, "run_times": {"this_property": ["Our DFT code, r²SCAN single point (22 atoms, 48 k-points): 7 s on 4 vCPUs (AMD EPYC).", "Our DFT code, HSE06 single point with band energies (22 atoms, 32 k-points, bands at 1 k-point): 38 s on 16 vCPUs (AMD EPYC).", "Our DFT code, r²SCAN single point with band energies (22 atoms, 108 k-points, bands at 4 k-points): 11 s on 4 vCPUs (AMD EPYC).", "Our DFT code, r²SCAN DFPT Γ-point phonons, permittivity and Born charges with their ground state (22 atoms, 48 k-points, further k-points of its own for the field's response): 25 s on 16 vCPUs (AMD EPYC).", "pydefect, finite-size charge corrections, 40 runs: 2 to 3 s each on 4 vCPUs, summing to 94 s.", "Its runs, timed or not, include those on the perfect crystal, and any on an element, but not those behind its hull of competing phases."]}}